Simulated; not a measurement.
{"formula": "Sc2PaIO8", "space_group": "Cmmm", "property": "spin–orbit splittings at the band edges", "method": {"name": "r²SCAN with spin–orbit coupling", "program": "dft", "known_error": "In our tests on 11 semiconductors with no atom heavier than tellurium, r²SCAN's split-off energies were typically 5% under the measured ones (in Carrier and Wei, arXiv:cond-mat/0403409), while its gaps are usually too narrow, and its spin splittings have had only one test against measurement (Sakano et al., arXiv:1205.3005)."}, "notes": ["The bands, and so the gap, were made self-consistent with spin–orbit coupling, with no atom moved.", "The crystal has an inversion, which with time reversal keeps every level twofold, so no band's spins are split.", "Coordinates of k are in the reciprocal axes of the conventional cell.", "The remaining notes are on the crystal's structure and ground state.", "Few compounds of Pa have been made, so a missing competing phase is likelier than usual.", "Where empty 5f levels set the gap, that in r²SCAN can be far narrower than a hybrid functional's, and we haven't tested it against measurement."], "structure": {"cell": {"a": 6.81, "b": 6.942, "c": 6.735}, "sites": [["Sc", "4k", 0, 0, 0.2569], ["Pa", "2b", 0.5, 0, 0], ["I", "2c", 0.5, 0, 0.5], ["O", "4g", 0.1909, 0, 0], ["O", "4h", 0.1967, 0, 0.5], ["O", "8n", 0, 0.3046, 0.2602]], "relaxed_in": "r²SCAN", "starting_structure": "a calculated one from the Alexandria database"}, "values": {"r²SCAN_gap_without_the_coupling_eV": 2.23, "r²SCAN_gap_with_the_coupling_eV": 2.18, "valence_top_at": "near k = (0.49, 0.27, 0.5)", "conduction_bottom_at": "zone-boundary point k = (0, 1, 0)", "valence_spin_splitting_meV": 0, "valence_spin_splitting_coefficient_α_eV_Å": 0, "conduction_spin_splitting_meV": 0, "conduction_spin_splitting_coefficient_α_eV_Å": 0}, "ground_state": {"method": "r²SCAN", "program": "dft", "energy_above_hull_meV_per_atom": 127, "magnetic_order": "none"}, "notes_on_the_results": {"notes": ["Without the coupling, neither edge is a threefold level that lies clear of the other bands, so no split-off energy is given."]}, "run_times": {"this_property": ["r²SCAN+SOC single point with band energies (12 atoms, 72 k-points, with a search for the band edges over many further k-points): 8 s on 16 vCPUs (Intel Xeon)."]}}